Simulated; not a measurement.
{"formula": "Y4NiGa12", "space_group": "Im-3m", "property": "orbital make-up of the electronic states", "method": {"name": "r²SCAN, with Löwdin's projections of the states", "program": "our DFT code", "known_error": "In our tests on 61 crystals, our DFT code and VASP agreed within 0.05 eV on a centre and 1 point on a share nine times in ten, but another choice of orbitals often changes a share by 10 to 60% of itself, and typically moves a centre by 0.1 eV, or by 0.3 for an early metal's d and 0.7 for a metal's p."}, "notes": ["Our DFT code projects the states on free atoms' orbitals, made orthogonal by Löwdin's method, and our own script averages over energy, so counts and shares are approximate.", "A shell's centre is the mean energy of the middle 80% of its filled states, over all its element's atoms, and its marks are the means around their 10% and 90% points. Its count includes its share of the bonds, so a formally empty shell has one too.", "Energies are from the Fermi level, and states are counted down to −12 eV, or −17 for Y 4d, Ga 4s and Ga 4p. A shell may have gaps between its marks, so its centre is a mean and needn't be a level. Weight in a distant band can pull a mark far out, and the centre too.", "Densities of states are of both spins, and are converged to about 5%, except beside narrow peaks and in dips. Those at the Fermi level are averaged over about 0.1 eV, so beside a steep edge they take in its tail.", "The rest of the states lies in shells that aren't named, such as most elements' outer s, or in no orbital, as between the atoms. Most metals' empty p shells aren't projected on, so their neighbours' counts and shares take in part of that weight.", "The d shell of Y is wide enough to take in part of the neighbours' states, so its weight in the filled states and at the Fermi level can be too high."], "structure": {"cell": {"a": 8.527}, "sites": [["Y", "8c", 0.25, 0.25, 0.25], ["Ni", "2a", 0, 0, 0], ["Ga", "12d", 0.25, 0, 0.5], ["Ga", "12e", 0.2881, 0, 0]], "relaxed_in": "r²SCAN", "starting_structure": "a calculated one from the Alexandria database"}, "values": {"filled_shells": {"Y 4d": {"electrons_per_atom": 2.4, "centre_eV": -2.81, "lower_mark_eV": -7.0, "upper_mark_eV": -0.7}, "Ni 3d": {"electrons_per_atom": 8.9, "centre_eV": -2.32, "lower_mark_eV": -3.4, "upper_mark_eV": -1.3}, "Ga 4s": {"electrons_per_atom": 1.1, "centre_eV": -6.41, "lower_mark_eV": -9.8, "upper_mark_eV": -2.4}, "Ga 4p": {"electrons_per_atom": 2.0, "centre_eV": -3.44, "lower_mark_eV": -8.2, "upper_mark_eV": -0.9}}, "states_at_the_fermi_level_per_eV_per_atom": 0.17, "mean_states_per_eV_per_atom_in_ranges_from_the_fermi_level": {"−1.5 to 0 eV": 0.4, "−0.3 to 0 eV": 0.23, "0 to 0.3 eV": 0.26, "0 to 1.5 eV": 0.36}, "shares_at_the_fermi_level_percent": {"Ga 4p": 43, "Y 4d": 27, "Ga 4s": 20, "Ni 3d": 6, "the rest": 4}, "states_at_the_fermi_level_per_eV_per_atom_of_its_element": {"Y 4d": 0.2, "Ni 3d": 0.16, "Ga 4s": 0.049, "Ga 4p": 0.1}}, "ground_state": {"method": "r²SCAN", "program": "our DFT code", "energy_above_hull_meV_per_atom": 30, "magnetic_order": "none"}, "notes_on_the_results": {"notes": ["Within 1.5 eV of the Fermi level the density of states, per eV and atom and averaged over about 0.1 eV, is highest (0.60) at the lower end of that range. Within 1.5 eV of the Fermi level it is lowest (0.16) at +0.05 eV."]}, "run_times": {"this_property": ["Our DFT code, r²SCAN single point with density of states (17 atoms, 6×6×6 k-mesh, 11×11×11 k-mesh for the density of states): 23 s on 16 vCPUs (Intel Xeon)."]}}